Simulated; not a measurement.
{"formula": "Hg3AsS4Br", "space_group": "P6_3mc", "property": "relaxed structure and ground state", "method": {"name": "PBE", "program": "VASP 6.6.1", "in_general": "The crystal is relaxed with density functional theory in VASP, a plane-wave PAW code, using PBE, a GGA functional, with spin. DFT starts from a learned potential's guess (PET-MAD or PET-OMat) where that lies near the starting structure, and from the starting structure too where the guess goes far. A few collinear magnetic orders are tried wherever a moment survives, and the relaxation keeps the starting symmetry unless such an order lowers it. All this is at 0 K, for perfectly ordered crystals, without zero-point energy, spin–orbit coupling, a Hubbard U or long-range dispersion forces. VASP gives the energies, forces and stresses, and our own optimiser moves the atoms and the cell, with the stress corrected for the finite cutoff."}, "structure": {"cell": {"a": 7.562, "c": 10.272}, "sites": [["Hg", "6c", 0.4977, 0.5023, 0], ["As", "2a", 0, 0, 0.0058], ["S", "2b", "1/3", "2/3", 0.1212], ["S", "6c", 0.1499, 0.8501, 0.3888], ["Br", "2b", "1/3", "2/3", 0.701]], "relaxed_in": "PBE", "starting_structure": "a measured one from the Crystallography Open Database", "before_relaxation": {"space_group": "P6_3mc", "cell": {"a": 7.43, "c": 9.364}, "sites": [["Hg", "6c", 0.4954, 0.5046, 0], ["As", "2a", 0, 0, 0.018], ["S", "2b", "1/3", "2/3", 0.137], ["S", "6c", 0.1488, 0.8512, 0.3852], ["Br", "2b", "1/3", "2/3", 0.7216]]}}, "values": {"volume_Å3_per_atom": 28.26, "density_g_per_cm3": 5.78, "formation_energy_eV_per_atom": -0.213, "band_gap_eV": 1.59, "least_direct_gap_eV": 1.66, "magnetic_order": "none"}, "measured": ["Measured at an unlisted temperature: a = 7.430 Å and c = 9.364 Å (Inorganic Chemistry, 2000; COD 4321634). The relaxed volume is 13.6% larger. In the measured cell, the relaxed fractional coordinates put every atom within 0.16 Å of its measured place."], "notes_on_the_results": {"notes": ["Relaxed Hg₃AsS₄Br: space group P6_3mc, 18 atoms in the primitive cell, 28.26 Å³ per atom, 5.78 g/cm³", "Neighbours: Hg has 3 S (1 at 2.49 and 2 at 2.58 Å) and 1 Br at 3.03 Å [HgS₃Br, with angles of 91, 107 and 124°]. As has 3 S at 2.30 Å [AsS₃ trigonal pyramid]. S1 has 3 Hg at 2.49 Å. S2 has 1 As at 2.30 Å and 2 Hg at 2.58 Å. Br has 3 Hg at 3.03 Å. The shortest Hg–Hg distance is 3.73 Å.", "The strongest bonds, judged by their lengths, form layers, and the shortest contact between those is S–S at 3.65 Å.", "Formation energy: −0.213 eV per atom, from simple cubic Hg (space group Pm-3m, not its usual form), grey As (space group R-3m), orthorhombic S₈ (space group Fddd) and solid Br₂ (space group Cmce).", "Magnetism: no moments survive from a start with parallel spins.", "Band gap (PBE): 1.59 eV, indirect, from a point near k = (0.28, 0.17, 0) to Γ. The least direct gap is 1.66 eV, at Γ. Here k is in the reciprocal axes of the conventional cell."]}, "run_times": {"this_calculation": ["The learned potential PET-MAD, first guess at the structure, which DFT may not use (18 atoms): 10 s on 4 vCPUs (AMD EPYC).", "VASP, PBE single point (18 atoms, 18 k-points, spin-polarised, light settings): 1.8 min on 32 vCPUs (Intel Xeon).", "The learned potential PET-OMat, finite-difference Hessian to precondition DFT's relaxation, 3 runs (18 atoms): 10 to 11 s each on 4 vCPUs (AMD EPYC), summing to 32 s.", "VASP, PBE relaxation, 3 runs (18 atoms): from 2.4 min (18 k-points, 3 steps) to 4.1 min (48 k-points, 3 steps) on 32 vCPUs, summing to 10 min.", "VASP, PBE single point with band energies (18 atoms, 3×3×3 k-mesh, bands at 52 k-points): 3.4 min on 32 vCPUs (AMD EPYC).", "Together these used 8.2 vCPU-hours."]}}